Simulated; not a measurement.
{"formula": "RbTiO(PO4)", "space_group": "Pna2_1", "property": "the elastic constants, and the bulk, shear and Young's moduli, in a hybrid", "method": {"name": "small strains in a hybrid, starting from the crystal as relaxed in B3LYP", "program": "dft", "run_in": "B3LYP", "as_run": ["The DFT code strained the relaxed crystal in B3LYP. Its stresses are corrected for a coarse k-mesh by runs of r²SCAN."], "in_general": "The crystal is strained slightly along each independent direction, in the hybrid that relaxed it and its own magnetic order. Each cell's atoms are relaxed on a coarse k-mesh, and r²SCAN's change of stress on a fine one corrects for that, except in a magnetic or correlated insulator, or where a strain nearly closes r²SCAN's gap. The moduli are Hill's means at 0 K. The DFT code relaxes the crystal and each strained cell's atoms, and gives the stresses. Our own scripts combine them and fit the constants."}, "notes": ["The DFT code strained the relaxed crystal in B3LYP. Its stresses are corrected for a coarse k-mesh by runs of r²SCAN."], "structure": {"cell": {"a": 13.099, "b": 6.574, "c": 10.633}, "sites": [["Rb", "4a", 0.1056, 0.1936, 0], ["Rb", "4a", 0.1159, 0.7843, 0.2498], ["Ti", "4a", 0.1291, 0.499, 0.5742], ["Ti", "4a", 0.2474, 0.7657, 0.8228], ["P", "4a", 0, 0.3362, 0.3165], ["P", "4a", 0.1797, 0.003, 0.5643], ["O", "4a", 0.0151, 0.4802, 0.4274], ["O", "4a", 0.016, 0.5379, 0.6945], ["O", "4a", 0.0953, 0.7994, 0.8385], ["O", "4a", 0.0967, 0.2061, 0.2943], ["O", "4a", 0.1145, 0.1922, 0.5929], ["O", "4a", 0.1147, 0.8144, 0.5345], ["O", "4a", 0.2214, 0.4567, 0.4336], ["O", "4a", 0.2226, 0.5496, 0.6856], ["O", "4a", 0.2501, 0.4585, 0.1776], ["O", "4a", 0.2508, 0.5453, 0.9488]], "relaxed_in": "B3LYP", "starting_structure": "a measured one from the Crystallography Open Database"}, "values": {"bulk_modulus_in_GPa": 83, "shear_modulus_in_GPa": 51, "Young's_modulus_in_GPa": 127}, "notes_on_the_results": {"notes": ["Elastic constants in GPa (atoms relaxed under strains of about 1%, x along a and y in the plane of a and b): C₁₁ = 152, C₁₂ = 44.8, C₁₃ = 47.0, C₂₂ = 151, C₂₃ = 55.1, C₃₃ = 153, C₄₄ = 53.8, C₅₅ = 52.0, C₆₆ = 46.8.", "A polycrystal, by Hill's mean: bulk modulus 83.3 GPa, shear modulus 51.0 GPa, Young's modulus 127 GPa, Poisson's ratio 0.25.", "Held at the hybrid's lattice and not its own, and with its atoms relaxed, r²SCAN gives a bulk modulus of 79.8 GPa and a shear modulus of 51.5 GPa."]}, "run_times": {"this_calculation": ["r²SCAN relaxation in a fixed cell for the elastic constants, 7 runs (64 atoms, 24 k-points): from 93 s to 3.5 min (both of those: 7 steps) on 16 vCPUs (AMD EPYC), summing to 14 min.", "B3LYP relaxation in a fixed cell for the elastic constants, 6 runs (64 atoms, 2 k-points): from 30 s (5 steps) to 48 s (6 steps) on 16 vCPUs (AMD EPYC), summing to 3.8 min.", "r²SCAN single point for the elastic constants, 6 runs (64 atoms, 2 k-points): 12 to 18 s each on 4 vCPUs (AMD EPYC), summing to 98 s.", "r²SCAN single point for the elastic constants, 6 runs (64 atoms, 24 k-points): 20 to 30 s each on 16 vCPUs (AMD EPYC), summing to 2.6 min.", "Together these used 5.5 vCPU-hours."]}}